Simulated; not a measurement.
{"formula": "Rb2TiCl2F4", "space_group": "C2/m", "property": "spin–orbit splittings at the band edges", "method": {"name": "r²SCAN with spin–orbit coupling", "program": "dft", "known_error": "In our tests on 11 semiconductors with no atom heavier than tellurium, r²SCAN's split-off energies were typically 5% under the measured ones (in Carrier and Wei, arXiv:cond-mat/0403409), while its gaps are usually too narrow, and its spin splittings have had only one test against measurement (Sakano et al., arXiv:1205.3005)."}, "notes": ["The bands, and so the gap, were made self-consistent with spin–orbit coupling, with no atom moved.", "The crystal has an inversion, which with time reversal keeps every level twofold, so no band's spins are split.", "Coordinates of k are in the reciprocal axes of the conventional cell.", "The remaining notes are on the crystal's structure and ground state.", "The gap of a halide in r²SCAN is typically 25 to 35% too narrow, by our tests."], "values": {"r²SCAN_gap_without_the_coupling_eV": 3.71, "r²SCAN_gap_with_the_coupling_eV": 3.7, "valence_top_at": "zone-boundary point k = (1, 0, 0)", "conduction_bottom_at": "Γ", "valence_spin_splitting_meV": 0, "valence_spin_splitting_coefficient_α_eV_Å": 0, "conduction_spin_splitting_meV": 0, "conduction_spin_splitting_coefficient_α_eV_Å": 0}, "structure": {"cell": {"a": 12.087, "b": 6.173, "c": 5.116, "beta": 93.04}, "sites": [["Rb", "4i", 0.3612, 0, 0.346], ["Ti", "2a", 0, 0, 0], ["Cl", "4i", 0.1817, 0, 0.8263], ["F", "8j", 0.0461, 0.2165, 0.2323]], "relaxed_in": "r²SCAN", "starting_structure": "a calculated one from the Alexandria database"}, "ground_state": {"method": "r²SCAN", "program": "dft", "energy_above_hull_meV_per_atom": 29, "magnetic_order": "none"}, "notes_on_the_results": {"notes": ["Without the coupling, neither edge is a threefold level that lies clear of the other bands, so no split-off energy is given."]}, "run_times": {"this_property": ["r²SCAN+SOC single point with band energies (9 atoms, 48 k-points, with a search for the band edges over many further k-points): 6 s on 16 vCPUs (Intel Xeon)."]}}